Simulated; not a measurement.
{"formula": "BiTeI", "space_group": "P3m1", "property": "the gap and the moments in a hybrid functional", "method": {"name": "a hybrid functional, starting from the crystal as relaxed in r²SCAN+rVV10", "program": "dft", "settings": {"hybrid": "B3LYP"}, "run_in": "B3LYP", "as_run": ["The DFT code calculated the crystal as relaxed in r²SCAN+rVV10, with no atom moved, in B3LYP, which has 20% exact exchange at every range, with parameters fitted to molecules."], "in_general": "Bands and any moments are made self-consistent in the hybrid from the ground state's magnetic order, with atoms held and without spin–orbit coupling. The less a crystal screens, the more exact exchange it needs. In our tests against 125 nonmagnetic solids' measured gaps, HSE06 was mostly nearer where PBE0 gave under 5 eV, which averaged 0.5 too wide. PBE0 was nearer above. Beyond 6.5 eV both fell short. The DFT code gives the levels and the moments, and our own scripts find the band edges among them.", "caveats": ["Spin–orbit coupling, which is left out, may narrow this gap. In our tests on 266 insulators with bismuth, pooled over methods from PBE and r²SCAN to hybrids and G₀W₀, it took 0.45 eV off the gap in the median, and up to 1.7.", "It is sometimes given in P3, a subgroup of this structure's P3m1."]}, "notes": ["The DFT code calculated the crystal as relaxed in r²SCAN+rVV10, with no atom moved, in B3LYP, which has 20% exact exchange at every range, with parameters fitted to molecules."], "values": {"band_gap_by_B3LYP_in_eV": 2.06}, "structure": {"cell": {"a": 4.357, "c": 7.012}, "sites": [["Bi", "1a", 0, 0, 0], ["Te", "1b", "1/3", "2/3", 0.2426], ["I", "1c", "2/3", "1/3", 0.7005]], "relaxed_in": "r²SCAN+rVV10", "starting_structure": "a calculated one from the Materials Project"}, "notes_on_the_results": {"notes": ["Band gap (B3LYP): 2.06 eV, indirect, from a point near k = (0.04, 0.02, 0.49) to A. At their nearest, the two edges' k-points lie 0.09 Å⁻¹ apart. The least direct gap is 2.09 eV, at A. Spin–orbit coupling, which is left out, may narrow this gap. In our tests on 266 insulators with bismuth, pooled over methods from PBE and r²SCAN to hybrids and G₀W₀, it took 0.45 eV off the gap in the median, and up to 1.7. r²SCAN+rVV10's own gap is 1.47 eV, and its least direct gap is 1.50 eV. Here k is in the reciprocal axes of the conventional cell."]}, "run_times": {"this_calculation": ["B3LYP single point with band energies (3 atoms, 144 k-points, bands at 1 k-point): 19 s on 16 vCPUs (Intel Xeon)."]}}